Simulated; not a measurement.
{"formula": "FeCr2O4", "space_group": "Fd-3m", "property": "the elastic constants, and the bulk, shear and Young's moduli", "method": {"name": "small strains, starting from the crystal as relaxed in LAK", "program": "VASP 6.6.1", "run_in": "LAK", "as_run": ["VASP strained the relaxed crystal, in LAK."], "in_general": "The cell is strained slightly along each independent direction, its atoms are relaxed, and the elastic constants are read from the stresses, in the ground state's own method and magnetic order. The moduli are Hill's means for a dense polycrystal at 0 K. They say how a perfect crystal gives at first, and nothing of when it yields or breaks. Our DFT code, VASP or ABINIT gives the forces and stresses, and our own scripts fit the constants to them. Outside our DFT code they also relax the atoms, and they correct VASP's stress for its cutoff."}, "notes": ["VASP strained the relaxed crystal, in LAK."], "structure": {"origin_choice": 2, "cell": {"a": 8.449}, "sites": [["Fe", "8a", 0.125, 0.125, 0.125], ["Cr", "16d", 0.5, 0.5, 0.5], ["O", "32e", 0.262, 0.262, 0.262]], "relaxed_in": "LAK", "starting_structure": "a measured one from the Crystallography Open Database"}, "values": {"bulk_modulus_in_GPa": null, "shear_modulus_in_GPa": null, "Young's_modulus_in_GPa": null}, "notes_on_the_results": {"notes": ["Stiffness: no result. A strained cell's calculation didn't finish."]}, "run_times": {"this_calculation": ["The learned potential PET-OMat, finite-difference Hessian to precondition DFT's relaxation, 5 runs (28 atoms): 11 to 13 s each on 4 vCPUs (Intel Xeon), summing to 57 s.", "VASP, LAK relaxation in a fixed cell for the elastic constants, 4 runs (28 atoms, 192 k-points, spin-polarised): from 73 min (5 steps) to 2.4 h (6 steps) on 32 vCPUs, summing to 6.8 h.", "VASP, LAK relaxation in a fixed cell for the elastic constants, unfinished (28 atoms, 192 k-points, spin-polarised): 5.0 h on 32 vCPUs (AMD EPYC).", "Together these used 379 vCPU-hours."]}}